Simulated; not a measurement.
{"property": "capture of carriers at a defect's level", "host": "wurtzite GaN", "formula": "GaN", "space_group": "P6_3mc", "defect": "Ca on a site of Ga next to Mn on a site of Ga", "symbol": "Ca_Ga–Mn_Ga", "level": "(0/-1)", "series": ["Capture at the levels of Ca_Ga–Mn_Ga in wurtzite GaN", "Capture at the (0/-1) level of Ca_Ga in wurtzite GaN, alone and with a neighbouring defect", "Capture at the (0/-1) level of Mn_Ga in wurtzite GaN, alone and with a neighbouring defect"], "method": "Every value is calculated by DFT, and not measured, in our plane-wave PAW DFT code. Each is under its method's name: the screened hybrid HSE06; DD-r²SCAN, which is r²SCAN with a share of 1/ε∞ = 0.184 of unscreened exact exchange; the middle-range hybrid HISS; or plain r²SCAN, whose gap is too narrow. The cell has 156 sites, on r²SCAN's lattice, with one mean-value k-point and smooth cutoffs centred on 480 eV (HSE06 and HISS) and 510 eV (DD-r²SCAN and r²SCAN). Each charge's start came from a search of many sites, shapes and spins in r²SCAN and HSE06, on an earlier build. HSE06 relaxed those starts. To find two states that a downhill path joins, one charge's structure is then given the other charge and relaxed. Each method relaxed both states at those spins, and followed each along the line through the minima, with closed shells kept unpolarised. Lower electronic states were searched for at both minima's structures, and not at the other points. The points take a looser SCF tolerance than the default, which moved a test's energy by under 0.2 meV. Where the carrier leaves its orbital on the defect, the difference of the two curves is extended as a straight line. Levels have Kumagai and Oba's correction (Phys. Rev. B 89, 195205), and count from that method's own band edges. The ions beyond the cell are added, as a second vibration that a point charge displaces, to the relaxation energies, Huang–Rhys factors, light, barriers and cross-sections. Cross-sections follow Alkauskas, Yan and Van de Walle (Phys. Rev. B 90, 075202), on each method's anharmonic curves. All take HSE06's electron–phonon coupling with the bands within 26 meV of the edge, uncorrected for the cell's charge, and a point charge's Sommerfeld factor at HSE06's harmonic mean mass. That analysis is by our own code. There is no spin–orbit coupling, dispersion term, vibrational entropy or narrowing of the gap by vibrations.", "lab_check": {"result": "This kind missed most of the marks that were set before it was compared with measurements. Only its levels passed. The figures are HSE06's, mostly for Si, Ge and GaN, and no gate oxide or silicon nitride was checked.", "levels": "Passed in HSE06 and DD-r²SCAN, and missed in the other two. 55 of 57 were found, and missed by 0.13 eV on average (10% of the gap), and by up to 0.67. DD-r²SCAN's missed by 0.13, HISS's by 0.18 and r²SCAN's by 0.28. Differences within a host missed by 0.14 eV, which is 90% of their mean size, though those over 0.2 eV had the right sign in 93% of pairs. The only three in oxides (Ga₂O₃ and ZnO) were all about 0.4 eV too shallow (34 to 71% of their depth). HSE06's gaps of GaN and AlN are 8% too narrow, and the other hybrids' 5 to 16% too wide. Oxides' gaps may be further off.", "relaxation_energies": "Missed. 20 were too large by 0.17 eV on average (53% of the measured mean), as an offset and not a factor, and the other hybrids' were larger still. In GaN about 0.07 eV of that comes from how the measured ones are defined. Changes within a host were good to 28%, and those over 0.1 eV had the right sign in 96% of pairs. Ten phonon energies were 37% too low, largely as they leave out the ions beyond the cell.", "light": "Missed. All 16 energies were too low, by 0.45 eV on average (17%; DD-r²SCAN's missed by 12% and HISS's by 11%) and by up to 1.3 in ZnO, though changes over 0.2 eV within a host all had the right sign. Ten widths in GaN were within 11% on average, but their order was unreliable.", "cross_sections": "Missed badly. 30 of 44 got a value. The 16 that release under three times their relaxation energy were off by a median factor of 10, and by up to 10⁵. The other 14 were off by a median factor of about 6,000, and by up to 10¹⁰ or more, nearly all too low, as were all 7 at attractive centres.", "barriers": "Missed. The cross-sections' own had a value for only 11, which missed by 0.02 eV on average, or as much as their size. Of the 16 classical barriers on the curves, 8 were under 0.1 eV, and the rest were 0.12 to 2.3 eV. So a high barrier or a small cross-section here doesn't show that the real capture is slow."}, "known_error": "A random sample, of 69 levels of 25 defects, was repeated in HSE06 in a cell about twice as large, at one k-point. In gaps over 2 eV the levels moved by 0.3% of the gap on average, the relaxation energies by 1.5% of their mean and the barriers by 5% of theirs. In narrower gaps those were 1.3%, 7% and 27%, the last mostly in a few cases. Cross-sections typically moved under twofold, but at worst by over 10⁵ (in Ge). By the later, fuller set of those repeats, about one in nine distances between the minima, and one in seven Huang–Rhys factors, moved by 10% or more. Searching 26 crossings in all coordinates changed their barriers by about 20% of their mean, and lowered 5 by over 0.1 eV. In a small cell, VASP's HSE06 repeated 172 sums of the two relaxation energies to 0.3% of their mean in the wider gaps, and to 0.5% in the narrower. In one more it ended in another electronic state, and was 55% higher. A barrier that rests on an extended curve is rough. Searching 61 defects again, with three times the random moves, found a lower state at 7 of their 183 stable charges (4%).", "definitions": "Q is the mass-weighted distance along the straight line from the higher charge's minimum (x = 0) to the lower's (x = 1). A charge's relaxation energy is its energy at the other's structure above its own minimum. Its phonon energy is from the cell's curvature along Q about that minimum, and its Huang–Rhys factor counts the phonons in its relaxation. A barrier on the curves is the least classical energy at which the two states meet, with the carrier at its band's edge. Tunnelling or a crossing off the line can make a real activation energy far lower, and a repulsive centre's field adds to it. Marcus's is (released − λ)²/4λ, for the mean relaxation energy λ, where the two are within twofold. A capture is inverted if it releases more than the final charge's relaxation energy. Light's energies are vertical ones, between the level and that band's edge. They're given where they lie in the gap and both charges keep the carrier on the defect, and don't show that it glows. A width is at half height, for a Gaussian. It takes one vibration along the line for all those in the cell, and so is narrower than they would give wherever soft and stiff ones both take part. A cross-section is for direct capture by many phonons alone, into one final structure, and is the coefficient over √(3kT/m), with the density-of-states mass. It leaves out capture through excited or hydrogen-like states, other vibrations, Auger capture and light, so a real one can be far larger. The carrier is taken to be in its band, though many oxides trap holes by themselves. A host's atom between the sites, with an empty site beside it, has sometimes just swung aside by about 1 Å, with its bonds whole. A small v is a vacancy.", "band_gap_eV": {"HSE06": 3.21, "DD-r²SCAN": 3.69, "HISS": 4.06, "r²SCAN": 2.36}, "level_above_valence_band_eV": {"HSE06": 1.35, "DD-r²SCAN": 1.5, "HISS": 1.34, "r²SCAN": 1.27}, "distance_between_the_minima_u½Å": {"HSE06": 1.24, "DD-r²SCAN": 1.25, "HISS": 1.28, "r²SCAN": 1.19}, "longest_move_of_an_atom_Å": {"HSE06": 0.14, "DD-r²SCAN": 0.15, "HISS": 0.15, "r²SCAN": 0.13}, "part_of_each_relaxation_energy_from_ions_beyond_the_cell_eV": 0.14, "states": [{"charge": 0, "net_spin_μB": 3, "structure_in_HSE06": "One Mn lies on a 4-fold site of Ga, with 4 N at 1.77 to 1.93 Å. One Ca lies on a 4-fold site of Ga, with 4 N at 2.21 to 2.29 Å. Those two atoms are 3.17 Å apart.", "relaxation_energy_eV": {"HSE06": 0.62, "DD-r²SCAN": 0.6, "HISS": 0.64, "r²SCAN": 0.56}, "phonon_energy_meV": {"HSE06": 54, "DD-r²SCAN": 53, "HISS": 55, "r²SCAN": 52}, "Huang_Rhys_factor": {"HSE06": 10.0, "DD-r²SCAN": 10.0, "HISS": 11.0, "r²SCAN": 9.4}}, {"charge": -1, "net_spin_μB": 4, "structure_in_HSE06": "One Mn lies on a 4-fold site of Ga, with 4 N at 1.86 to 2.04 Å. One Ca lies on a 4-fold site of Ga, with 4 N at 2.22 to 2.26 Å. Those two atoms are 3.15 Å apart.", "relaxation_energy_eV": {"HSE06": 0.71, "DD-r²SCAN": 0.71, "HISS": 0.79, "r²SCAN": 0.62}, "phonon_energy_meV": {"HSE06": 54, "DD-r²SCAN": 53, "HISS": 55, "r²SCAN": 52}, "Huang_Rhys_factor": {"HSE06": 12.0, "DD-r²SCAN": 12.0, "HISS": 13.0, "r²SCAN": 11.0}}], "electron_capture": {"reaction": "Ca_Ga–Mn_Ga(0) + e⁻ → Ca_Ga–Mn_Ga(-1)", "centre": "neutral", "energy_released_eV": {"HSE06": 1.86, "DD-r²SCAN": 2.19, "HISS": 2.72, "r²SCAN": 1.09}, "barrier_on_the_curves_eV": {"r²SCAN": 0.09}, "Marcus's_barrier_eV": {"HSE06": 0.54, "DD-r²SCAN": 0.9, "HISS": 1.41, "r²SCAN": 0.11}, "emitted_light_eV": {"HSE06": 1.15, "DD-r²SCAN": 1.48, "HISS": 1.93, "r²SCAN": 0.48}, "its_width_at_0_K_eV": {"HSE06": 0.52, "DD-r²SCAN": 0.52, "HISS": 0.55}, "absorbed_light_that_frees_the_carrier_eV": {"HSE06": 2.48, "DD-r²SCAN": 2.8, "HISS": 3.36, "r²SCAN": 1.65}, "direct_multiphonon_cross_section_at_300_K_cm²": {"HSE06": 5.8e-20, "DD-r²SCAN": 7.7e-22, "HISS": 4.9e-24, "r²SCAN": 2.3e-17}, "its_range_among_the_hybrids_in_decades": 4.1, "in_HSE06": {"coupling_eV_per_u½Å": 0.0085, "coupling_taken_at": "Ca_Ga–Mn_Ga(-1)", "Sommerfeld_factor_at_300_K": 1.0, "coefficient_at_300_K_cm³_per_s": 1.5e-12, "cross_section_cm²": {"150 K": 3.5e-20, "450 K": 1.4e-19}, "its_activation_energy_near_300_K_eV": 0.04}}, "hole_capture": {"reaction": "Ca_Ga–Mn_Ga(-1) + h⁺ → Ca_Ga–Mn_Ga(0)", "centre": "attractive", "energy_released_eV": {"HSE06": 1.35, "DD-r²SCAN": 1.5, "HISS": 1.34, "r²SCAN": 1.27}, "barrier_rests_on_an_extended_curve_in": "HSE06, DD-r²SCAN, HISS and r²SCAN", "Marcus's_barrier_eV": {"HSE06": 0.18, "DD-r²SCAN": 0.27, "HISS": 0.14, "r²SCAN": 0.2}, "emitted_light_eV": {"HSE06": 0.74, "DD-r²SCAN": 0.89, "HISS": 0.7, "r²SCAN": 0.72}, "its_width_at_0_K_eV": {"HSE06": 0.43, "DD-r²SCAN": 0.42, "HISS": 0.42, "r²SCAN": 0.41}, "absorbed_light_that_frees_the_carrier_eV": {"HSE06": 2.07, "DD-r²SCAN": 2.21, "HISS": 2.12, "r²SCAN": 1.89}, "doubts_on_the_cross_section": "An attractive centre often captures much faster through its hydrogen-like states.", "direct_multiphonon_cross_section_at_300_K_cm²": {"HSE06": 6.6e-16, "DD-r²SCAN": 7.6e-17, "HISS": 6.8e-16, "r²SCAN": 3.6e-16}, "its_range_among_the_hybrids_in_decades": 1.0, "in_HSE06": {"coupling_eV_per_u½Å": 0.035, "coupling_taken_at": "Ca_Ga–Mn_Ga(0)", "Sommerfeld_factor_at_300_K": 12.0, "coefficient_at_300_K_cm³_per_s": 6.7e-09, "cross_section_cm²": {"150 K": 7.6e-16, "450 K": 9e-16}, "its_activation_energy_near_300_K_eV": 0.01}}, "agreement_between_methods": {"the_level_lies": {"in the gap's lower half": "HSE06, DD-r²SCAN and HISS", "in the gap's upper half": "r²SCAN"}, "the_lower_barrier_on_the_curves_is": {"the hole's": "HSE06, DD-r²SCAN and HISS", "the electron's": "r²SCAN"}, "the_electron's_capture_is": {"inverted": "HSE06, DD-r²SCAN, HISS and r²SCAN"}, "the_hole's_capture_is": {"inverted": "HSE06, DD-r²SCAN, HISS and r²SCAN"}, "range_of_λ_among_the_hybrids_as_percent_of_its_mean": 8}, "atoms_in_HSE06": {"orbital_that_takes_the_carrier": "By Löwdin's projections at x = 0.5 and one k-point, which can make like atoms differ, it has 39% on Mn1 (mostly d), 22% on N2 (mostly p) and 17% on N1 (mostly p), and 2% on the half of the atoms that is furthest from the defect.", "bonds_and_near_distances_that_change_most_Å_from_0_to_-1": ["N2–Mn1 1.892 → 2.045", "N1–Mn1 1.768 → 1.862", "Ga1–N2 2.026 → 1.943", "N2–Ga2 2.032 → 1.960", "Ga4–N1 1.974 → 1.906", "N2–Ga3 2.025 → 1.959"], "columns": "atom | place at x = 0, in Å from the defect's middle | move to x = 1, in Å | moments at x = 0 and 1, in μB | Bader charges likewise", "nearest_atoms": ["Mn1 | 0.80 -0.46 -1.29 | 0.01 0.00 0.01 | 2.87 3.64 | 1.64 1.53", "Ca1 | -0.80 0.46 1.29 | 0.00 0.00 -0.02 | 0.01 0.01 | 1.47 1.46", "N1 | 1.04 -0.61 0.45 | 0.02 0.00 0.10 | -0.06 -0.01 | -1.48 -1.62", "N2 | -0.78 0.46 -1.79 | -0.11 0.06 -0.07 | -0.05 0.07 | -1.57 -1.72", "N3 | 2.34 0.54 -1.87 | 0.06 0.01 0.00 | 0.04 0.04 | -1.63 -1.67", "N4 | 0.71 -2.30 -1.86 | 0.01 -0.05 -0.01 | 0.05 0.04 | -1.64 -1.68", "N5 | -2.66 -0.55 0.65 | -0.01 0.00 -0.02 | 0.00 0.00 | -1.74 -1.74", "N6 | -0.85 2.57 0.65 | 0.00 0.01 -0.02 | 0.00 0.00 | -1.74 -1.74", "N7 | -0.86 0.49 3.52 | 0.00 0.00 -0.01 | 0.00 0.00 | -1.74 -1.74", "Ga1 | -0.83 0.49 -3.81 | -0.03 0.01 0.01 | 0.01 0.01 | 1.68 1.68", "Ga2 | -2.50 -0.48 -1.23 | 0.00 0.03 -0.03 | 0.01 0.01 | 1.68 1.68", "Ga3 | -0.83 2.41 -1.23 | -0.03 -0.02 -0.03 | 0.01 0.01 | 1.68 1.68", "Ga4 | 2.42 0.51 1.32 | 0.00 -0.03 0.02 | 0.01 0.02 | 1.68 1.68"]}, "curves_in_HSE06": {"columns": "x | Q in u½Å | the cell's energy in eV above its own minimum, of Ca_Ga–Mn_Ga(0) | of Ca_Ga–Mn_Ga(-1). Brackets mark a point that the curve leaves out, as one charge's electrons are changing their state there or before it, and a dash one that wasn't obtained.", "points": ["-1.93 | -2.39 | 2.627 | (5.246)", "-1.47 | -1.82 | 1.425 | 3.830", "-1.00 | -1.24 | 0.624 | 2.452", "-0.52 | -0.64 | 0.158 | 1.367", "0.00 | 0.00 | 0.000 | 0.569", "0.25 | 0.31 | 0.033 | 0.314", "0.50 | 0.62 | 0.127 | 0.137", "0.75 | 0.93 | 0.276 | 0.034", "1.00 | 1.24 | 0.473 | 0.000", "1.51 | 1.87 | (0.977) | 0.132", "2.09 | 2.59 | – | 0.586", "2.71 | 3.35 | – | 1.385", "3.38 | 4.18 | – | 2.584"]}, "host_crystal": {"primitive_cell_Å": ["3.1839 0.0000 0.0000", "-1.5920 2.7574 0.0000", "0.0000 0.0000 5.1846"], "supercell_matrix": [[3, -1, 1], [-2, -3, 2], [1, -2, -2]], "nearest_image_Å": 12.6, "means_over_directions_in_r²SCAN": {"optical_permittivity": 5.43, "static_permittivity": 9.95, "mean_longitudinal_optical_phonon_meV": 91}, "masses_of_one_band_and_valley_in_HSE06": {"electron": {"density_of_states": 0.2, "harmonic_mean": 0.2}, "hole": {"density_of_states": 1.4, "harmonic_mean": 0.51}}}, "run_times": ["HSE06 relaxation and search for lower electronic states in our DFT code, 3 runs (156 atoms): 39 to 41 s each on one H100.", "HSE06 in our DFT code: both charges' relaxations, the points of both curves, and the searches for lower electronic states (156 atoms): 310 s on one H100.", "HSE06 relaxation of the perfect supercell, and band edges in the primitive cell, in our DFT code (156 atoms): 19 s on one H200.", "HSE06 electron–phonon couplings with the band edges in our DFT code (156 atoms): 164 s on one H100.", "DD-r²SCAN in our DFT code: both charges' relaxations, the points of both curves, and the searches for lower electronic states (156 atoms): 365 s on one H100.", "DD-r²SCAN relaxation of the perfect supercell, and band edges in the primitive cell, in our DFT code (156 atoms): 17 s on one H200.", "HISS in our DFT code: both charges' relaxations, the points of both curves, and the searches for lower electronic states (156 atoms): 384 s on one H100.", "HISS relaxation of the perfect supercell, and band edges in the primitive cell, in our DFT code (156 atoms): 28 s on one H200.", "r²SCAN in our DFT code: both charges' relaxations, the points of both curves, and the searches for lower electronic states (156 atoms): 1,384 s on 32 vCPUs (AMD EPYC 9755).", "r²SCAN relaxation of the perfect supercell, and band edges in the primitive cell, in our DFT code (156 atoms): 12 s on one H200."]}